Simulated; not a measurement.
{"formula": "Y4Pd3Cu", "space_group": "Pmm2", "property": "plasma frequency and Fermi velocity", "method": {"name": "r²SCAN", "program": "The DFT code and BoltzTraP2 26.3.1", "known_error": "In our tests on 28 metals, its plasma frequencies missed the measured ones by 13% in the median and were mostly too high, most of all in the magnets Fe and FeSn, at 1.7 and 2.6 times the measured."}, "notes": ["BoltzTraP2 interpolated the bands from 536 irreducible k-points. The sums over the Fermi surface are at 300 K, without spin–orbit coupling. The plasma frequency is Drude's, unscreened. All electrons are taken to have one mean free path λ, which isn't calculated. Correlations that make electrons heavier are left out."], "structure": {"cell": {"a": 3.746, "b": 4.522, "c": 10.474}, "sites": [["Y", "1a", 0, 0, 0], ["Y", "1b", 0, 0.5, 0.2755], ["Y", "1c", 0.5, 0, 0.4995], ["Y", "1d", 0.5, 0.5, 0.7751], ["Pd", "1a", 0, 0, 0.7238], ["Pd", "1b", 0, 0.5, 0.5518], ["Pd", "1c", 0.5, 0, 0.2139], ["Cu", "1d", 0.5, 0.5, 0.061]], "relaxed_in": "r²SCAN", "starting_structure": "a calculated one from the Alexandria database"}, "values": {"plasma_frequency_eV": 4.15, "rms_fermi_velocity_1e5_m_per_s": 4.75, "resistivity_times_mean_free_path_1e-16_ohm_m2": 14.7, "lowest_plasma_frequency_eV": 3.11, "highest_plasma_frequency_eV": 4.97, "resistivity_times_mean_free_path_along_best_axis_1e-16_ohm_m2": 10.7, "resistivity_times_mean_free_path_along_worst_axis_1e-16_ohm_m2": 27.8}, "ground_state": {"method": "r²SCAN", "program": "dft", "energy_above_hull_meV_per_atom": 1, "magnetic_order": "none"}, "notes_on_the_results": {"notes": ["The plasma frequency is 4.97 eV along b, 4.15 along a and 3.11 along c, with a root mean square of 4.15. On their own k-mesh, these sums have 0.65 states per eV and atom at the Fermi level.", "The resistivity times λ is 10.7 × 10⁻¹⁶ Ω m² along b, 13.4 along a and 27.8 along c, with a harmonic mean of 14.7."]}, "run_times": {"this_property": ["r²SCAN single point with band energies (8 atoms, 252 k-points, bands at 90 k-points): 32 s on 4 vCPUs (AMD EPYC).", "r²SCAN single point with band energies, 4 runs (8 atoms, 252 k-points): from 15 s (bands at 320 k-points) to 26 s (bands at 536 k-points) on 16 vCPUs (AMD EPYC), summing to 77 s.", "BoltzTraP2, band interpolation and Boltzmann transport, 3 runs (8 atoms, 6 bands): from 5 s (90 irreducible k-points) to 7 s (536 irreducible k-points) on 4 vCPUs (AMD EPYC), summing to 17 s.", "Together these used 24 vCPU-minutes."]}}